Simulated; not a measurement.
{"formula": "Cu8Ga2Si", "space_group": "C2/m", "property": "relaxed structure and formation energy", "method": {"name": "r²SCAN", "program": "dft", "known_error": "On alloys and other crystals with few anions or none in our tests, it missed measured formation enthalpies by 0.05 eV per atom and volumes by 1.5% on average. Its competing phases and elements may have used any of our builds. Put on one zero, their energies agreed within 0.13 meV per atom in nine of ten, but about one magnetic run in fifty ended in another state."}, "notes": ["A learned potential took the relaxation's first steps, and DFT finished it. No distortion of lower symmetry was looked for, except any that an order of spins or orbitals brings, so the crystal may be unstable against one.", "The hull is built from a list of measured and predicted phases of these elements, in the same method. Most of those were relaxed by a learned potential and then loosely by DFT, which in a few left the potential's cell as it was.", "In our tests the cohesive energies of 22 transition metals missed by 0.4 eV per atom on average, and a compound carries its elements' errors in proportion.", "The states at the Fermi level are averaged over about 0.1 eV.", "A label such as Cu1 counts that element's sites, in the structure's order.", "The formation energy is relative to fcc Cu, α-Ga and diamond Si.", "Our list of phases has no other structure of this formula, so none was compared."], "values": {"formation_energy_eV_per_atom": -0.069, "energy_above_hull_meV_per_atom": 33, "cohesive_energy_eV_per_atom": 3.84, "band_gap_eV": 0.0, "states_at_fermi_level_per_eV_per_atom": 0.25, "unenhanced_sommerfeld_coefficient_mJ_per_K2_per_mol_of_atoms": 0.59, "density_g_per_cm3": 8.46, "volume_Å3_per_atom": 12.06, "magnetic_order": "none", "dimensions_of_bonding": 3, "is_polar": false, "nearest_neighbours_Å": {"Cu–Ga": 2.49, "Cu–Si": 2.49, "Cu–Cu": 2.52}, "neighbours": {"Cu1": "1 Si at 2.49 Å, 8 Cu at 2.52 to 2.67 Å and 3 Ga (2 at 2.55 and 1 at 2.68 Å) [cuboctahedron]", "Cu2": "1 Si at 2.49 Å, 3 Ga (1 at 2.52 and 2 at 2.56 Å) and 8 Cu (4 at 2.56, 1 at 2.62 and 3 at 2.63 Å) [cuboctahedron]", "Cu3": "7 Cu at 2.52 to 2.62 Å, 2 Si at 2.58 Å and 3 Ga (1 at 2.58 and 2 at 2.61 Å) [cuboctahedron]", "Cu4": "1 Ga at 2.49 Å, 9 Cu at 2.52 to 2.67 Å and 2 Si at 2.56 Å [cuboctahedron]", "Ga": "10 Cu at 2.49 to 2.68 Å and 2 Ga at 2.76 Å [cuboctahedron]", "Si": "12 Cu (4 at 2.49, 4 at 2.56 and 4 at 2.58 Å) [cuboctahedron]"}, "shortest_distances_of_other_pairs_Å": {"Ga–Si": 3.64, "Si–Si": 3.69}, "lowest_mixture_of_other_formulas": [{"formula": "Cu9Ga4", "space_group": "P-43m", "share_of_atoms": 0.591, "formation_energy_eV_per_atom": -0.118, "structure_is_from": "the Materials Project"}, {"formula": "Cu4Si", "space_group": "P2_13", "share_of_atoms": 0.398, "formation_energy_eV_per_atom": -0.081, "structure_is_from": "our own calculations"}, {"formula": "Si", "share_of_atoms": 0.011}], "energy_above_that_mixture_meV_per_atom": 33}, "structure": {"cell": {"a": 13.006, "b": 3.686, "c": 5.766, "beta": 106.36}, "sites": [["Cu", "4i", 0.0892, 0, 0.4429], ["Cu", "4i", 0.1769, 0, 0.9129], ["Cu", "4i", 0.3624, 0, 0.8173], ["Cu", "4i", 0.4582, 0, 0.2686], ["Ga", "4i", 0.2806, 0, 0.3536], ["Si", "2a", 0, 0, 0]], "relaxed_in": "r²SCAN", "before_relaxation": {"source": "a calculated one from the Alexandria database", "space_group": "C2/m", "cell": {"a": 13.201, "b": 3.723, "c": 5.85, "beta": 106.4}, "sites": [["Cu", "4i", 0.0892, 0, 0.4427], ["Cu", "4i", 0.1767, 0, 0.9132], ["Cu", "4i", 0.3628, 0, 0.8172], ["Cu", "4i", 0.4581, 0, 0.2689], ["Ga", "4i", 0.2803, 0, 0.3536], ["Si", "2a", 0, 0, 0]]}}, "notes_on_the_results": {"notes": ["The relaxed crystal is itself among the listed phases, one from Alexandria.", "No lower state came from starting with parallel spins."]}, "run_times": {"relaxation_and_ground_state": ["The learned potential PET-MAD, first guess at the structure, which DFT may not use (11 atoms): 12 s on 4 vCPUs (AMD EPYC).", "r²SCAN single point, 2 runs (11 atoms): 24 s (72 k-points, spin-polarised) and 27 s (240 k-points, light settings) on 4 vCPUs (AMD EPYC).", "r²SCAN single point, 3 runs (11 atoms): from 6 s (240 k-points, spin-polarised, light settings) to 13 s (768 k-points) on 16 vCPUs (AMD EPYC), summing to 28 s.", "r²SCAN relaxation, 2 runs (11 atoms, 5 steps): 14 s (336 k-points) and 19 s (768 k-points) on 16 vCPUs (AMD EPYC).", "r²SCAN single point with band energies (11 atoms, 384 k-points, bands at 501 k-points): 29 s on 16 vCPUs (Intel Xeon).", "Together these used 28 vCPU-minutes."]}}